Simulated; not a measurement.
{"formula": "Ba2Au2SbAs", "space_group": "P-6m2", "property": "optical response and colour of a metal", "method": {"name": "r²SCAN+rVV10", "program": "dft", "known_error": "In our tests on 21 metals, its reflectance near 633 nm missed the measured one by 4 percentage points in the median, but by 19 to 28 in copper, TiN and AuAl₂, and in an earlier test by 38 in VN."}, "notes": ["The spectrum is that of independent particles, without local fields or spin–orbit coupling. The free electrons' damping isn't calculated, but taken as 0.1 eV. The transitions between bands are smeared by 0.1 eV, and their lifetimes, which would smooth peaks and dips, are left out.", "A reflectance is a flat surface's at normal incidence, and the colour is that of its mirror reflection in daylight. They and ε are means over polarisations. The film is free-standing and has that mean ε, and the sunlight is AM1.5G. The sphere is far smaller than the wavelength, and a value for a range is a mean over photon energy.", "r²SCAN+rVV10 puts the filled d bands of Au too high, so any transitions from them begin too low, in a true metal by some tenths of an eV."], "caution": "Some of these results are doubtful; see the notes after them.", "values": {"unscreened_plasma_energy_of_free_electrons_eV": null, "polarisation_of_plasmon_and_onset": "none, as they are those of the mean ε", "lowest_plasmon_eV": null, "interband_onset_eV": null, "reflectance_percent": {"450 nm": 39, "550 nm": 48, "633 nm": 47, "650 nm": 46}, "permittivity_at_633_nm": {"ε1": 15, "ε2": 16}, "interband_ε2": {"0.5 eV": 5.4, "0.75 eV": 10, "1 eV": 6.9, "1.25 eV": 5.9, "1.5 eV": 8.0, "2 eV": 18, "3 eV": 9.7, "5 eV": 6.6}, "colour_CIELAB": {"L*": 74, "a*": -3, "b*": 9, "C*": 9}, "sunlight_absorbed_by_an_opaque_piece_percent": 60, "daylight_through_a_10_nm_film_percent": 25, "width_of_hyperbolic_range_eV": 0.0, "absorption_of_a_small_sphere_in_water_um2_per_um3": {"400 to 700 nm": 14, "700 to 1350 nm": 2.4}, "mean_interband_ε2_from_800_to_2500_nm": 7.4}, "structure": {"cell": {"a": 4.67, "c": 9.172}, "sites": [["Ba", "2g", 0, 0, 0.24], ["Au", "1c", "1/3", "2/3", 0], ["Au", "1f", "2/3", "1/3", 0.5], ["Sb", "1d", "1/3", "2/3", 0.5], ["As", "1e", "2/3", "1/3", 0]], "relaxed_in": "r²SCAN+rVV10", "starting_structure": "a calculated one from the Open Quantum Materials Database"}, "ground_state": {"method": "r²SCAN+rVV10", "program": "dft", "energy_above_hull_meV_per_atom": 14, "magnetic_order": "none"}, "notes_on_the_results": {"notes": ["In this method it is a semimetal, whose few free carriers depend on how the Fermi level is smeared. Their plasma energy comes out about 1.3 eV (1.6 across c and 0.2 along c), which is too rough to count as a value, and the plasmon gets none either.", "Up to 8 eV, the mean ε₂ of the transitions between bands has local peaks of 11 at 0.8 eV and 20 at 2.2 eV. It is already over 1 at 0.3 eV, the lowest energy that is looked at, so no onset is given.", "At 633 nm, depending on the polarisation, it reflects 49% across c and 42% along c, a contrast of 7 points.", "The absorption of a small sphere of it in water has no strong, clear peak between 0.5 and 5 eV, but rises to 61 μm² per μm³ by 5 eV. The sphere's plasmon needs ε₁ near −3.5 and a small ε₂.", "From 4.16 eV to 6.78 eV, ε₁ is negative for one polarisation and positive for another, and that is the widest of several such stretches. But to count as hyperbolic it has to be larger in size than ε₂ in both, and no such range is 0.05 eV wide. Within that stretch it comes nearest at 4.84 eV, where ε is −1.6 + 6.8i across c and 3.6 + 8.3i along c.", "The remaining notes are on the crystal's structure and ground state.", "The ground state's bands, in r²SCAN+rVV10, touch or overlap only slightly, and that functional can close a real gap."]}, "run_times": {"this_property": ["r²SCAN+rVV10 single point with independent-particle optics (6 atoms, 405 k-points, 103 bands, k·p interpolation between the k-points): 71 s on 4 vCPUs (AMD EPYC)."]}}